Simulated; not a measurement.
{"formula": "Li2PbCuF8", "space_group": "Cmmm", "property": "orbital make-up of the electronic states", "method": {"name": "r²SCAN+U (U = 3 eV on Cu), with Löwdin's projections of the states", "program": "our DFT code", "known_error": "In our tests on eleven compounds of Cr to Ni, VASP's U, which acts on other orbitals than our DFT code's, gave the d states 1 to 9 points more of the valence edge, in one made the lowest empty state another band's, and moved the d states' centre up by up to 0.4 eV and the anion's p down by up to 0.6 in the five where those were compared, while another choice of orbitals often changes a share by 10 to 60% of itself."}, "notes": ["Our DFT code projects the states on free atoms' orbitals, made orthogonal by Löwdin's method, and our own script averages over energy, so counts and shares are approximate.", "A shell's centre is the mean energy of the middle 80% of its filled states, over all its element's atoms, and its marks are the means around their 10% and 90% points. Its count includes its share of the bonds, so a formally empty shell has one too.", "What a shell has below the lowest energy that is counted, as in the 2s bands of N, O and F, is left out, so its count can be short.", "Energies are from the valence-band top, and states are counted down to −12 eV, or −17 for Pb 6s. A shell may have gaps between its marks, so its centre is a mean and needn't be a level. Weight in a distant band can pull a mark far out, and the centre too.", "The U lowers the filled states of the shell that it acts on and raises the empty ones, so these figures depend on its size.", "The shares of the highest filled and the lowest empty state are means over any states that are degenerate with them. Those within 0.3 eV can differ, since a flatter band nearby can outweigh that state.", "The rest of the states lies in shells that aren't named, such as most elements' outer s, or in no orbital, as between the atoms. Most metals' empty p shells aren't projected on, so their neighbours' counts and shares take in part of that weight.", "These states are calculated without spin–orbit coupling, which would split Pb 6p.", "The remaining notes are on the crystal's structure and ground state.", "In our tests on five chlorides and bromides, the gap in r²SCAN with a U was up to 1.5 eV too narrow. We have tested no fluoride, whose gap may be several eV too narrow.", "r²SCAN+U can choose the wrong magnetic order, or give one to a crystal that really has none.", "Where Cu is beyond divalent, the gap and the moments can be false: r²SCAN with a U gave both to LaCuO₃, whose films are paramagnetic metals (Wang et al., arXiv:2504.07369, 2025)."], "caution": "The crystal's structure or ground state is in some doubt; see the notes after the results.", "values": {"filled_shells": {"Pb 6s": {"electrons_per_atom": 0.8, "centre_eV": -7.33, "lower_mark_eV": -7.5, "upper_mark_eV": -6.8}, "Pb 6p": {"electrons_per_atom": 0.7, "centre_eV": -4.2, "lower_mark_eV": -4.7, "upper_mark_eV": -2.6}, "Cu 3d": {"electrons_per_atom": 9.1, "centre_eV": -2.33, "lower_mark_eV": -4.5, "upper_mark_eV": -0.4}, "F 2p": {"electrons_per_atom": 5.6, "centre_eV": -2.57, "lower_mark_eV": -4.4, "upper_mark_eV": -0.9}}, "shares_within_0.3_eV_of_the_valence_band_top_percent": {"Cu 3d": 64, "F 2p": 34, "the rest": 2}, "shares_within_0.3_eV_of_the_conduction_band_bottom_percent": {"Pb 6s": 39, "F 2p": 38, "Cu 3d": 5, "the rest": 18}, "shares_of_the_highest_filled_state_percent": {"Cu 3d": 63, "F 2p": 36, "the rest": 1}, "shares_of_the_lowest_empty_state_percent": {"Pb 6s": 37, "F 2p": 34, "Cu 3d": 4, "the rest": 24}}, "structure": {"cell": {"a": 6.488, "b": 6.669, "c": 6.533}, "sites": [["Li", "4k", 0, 0, 0.2847], ["Pb", "2b", 0.5, 0, 0], ["Cu", "2c", 0.5, 0, 0.5], ["F", "4g", 0.187, 0, 0], ["F", "4h", 0.2126, 0, 0.5], ["F", "8n", 0, 0.2973, 0.246]], "relaxed_in": "r²SCAN+U (U = 3 eV on Cu)", "starting_structure": "a calculated one from the Alexandria database"}, "ground_state": {"method": "r²SCAN+U", "program": "our DFT code", "energy_above_hull_meV_per_atom": 49, "magnetic_order": "antiferromagnetic"}, "notes_on_the_results": {"notes": ["The remaining notes are on the crystal's structure and ground state.", "The crystal's relaxation began in space group C2/m with 12 atoms in the primitive cell, and ended within 0.03 Å of the higher symmetry of space group Cmmm.", "The electrons with a U may settle in several states, and this is the lowest that a search found in this cell."]}, "run_times": {"this_property": ["Our DFT code, r²SCAN+U single point with density of states (24 atoms, 96 k-points, 768-point k-mesh for the density of states, spin-polarised): 32 s on 16 vCPUs (AMD EPYC)."]}}